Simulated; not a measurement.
{"formula": "Ba2CaBi2", "space_group": "Cmc2_1", "property": "point defect", "of": {"defect": "K on Ba's site", "site": ["Ba", "4a", 0, 0.0361, 0]}, "method": {"name": "r²SCAN+rVV10 supercell at one k-point, searched from several starting structures in PBEsol, corrected for its size, and set against HSE06's band edges", "program": "VASP 6.6.1, with our DFT code for the band edges and the permittivity, and pydefect 0.10.1 for the correction", "known_error": "Twenty-four acceptors' levels were 0.26 eV from measured ones on average, and mostly too deep; formation energies were 0.5 eV off for Schottky and Frenkel pairs, nearly all in halides, and a like calculation of neutral oxygen vacancies was 0.8 eV off."}, "notes": ["Only the nearest neighbours are listed, so longer bonds may be left out.", "The remaining notes are on the crystal's structure and ground state.", "Without spin–orbit coupling, the gap in r²SCAN+rVV10 of a compound of Pb, Bi or Po can be far wider than the real one, as it is in PbTe and Bi₂Te₃.", "With spin–orbit coupling a gap in r²SCAN+rVV10 is usually too narrow, so it needn't be nearer the real one than the gap without."], "caution": "Some of these results are doubtful; see the notes after them.", "structure": {"cell": {"a": 5.169, "b": 19.292, "c": 8.694}, "sites": [["Ba", "4a", 0, 0.0361, 0], ["Ba", "4a", 0, 0.2018, 0.3338], ["Ca", "4a", 0, 0.404, 0.1521], ["Bi", "4a", 0, 0.1762, 0.7428], ["Bi", "4a", 0, 0.438, 0.7903]], "relaxed_in": "r²SCAN+rVV10", "starting_structure": "a calculated one from the Alexandria database"}, "values": {"host_band_gap_eV": 1.36, "stable_charges": [0, -1], "transition_levels": [{"charges": "0/-1", "above_valence_band_eV": 0.04, "below_conduction_band_eV": 1.32, "kind": "shallow acceptor"}], "formation_energy_with_fermi_level_at_valence_band_top_eV": {"0": 1.33, "-1": 1.37}, "formation_energy_with_fermi_level_in_mid_gap_eV": 0.69, "growth_for_these_energies": {"favours_the_defect": "most", "chemical_potentials_from_elements_at_0_K_eV": {"K": -0.38, "Ba": -1.01}, "in_equilibrium_with": ["solid Ba₃Bi₂ (structure by analogy)", "solid Ba₄Bi₃ (structure by analogy)", "solid KBaBi from OQMD"]}}, "ground_state": {"method": "r²SCAN+rVV10", "program": "our DFT code", "energy_above_hull_meV_per_atom": 1, "magnetic_order": "none"}, "notes_on_the_results": {"notes": ["Charges from +1 to −1 were calculated, in a supercell of 50 atoms whose images lie 13.2 Å apart. There, at one mean-value k-point, away from Γ, VASP relaxed nine defect structures with PBEsol, and then, with r²SCAN+rVV10, the best at each charge that the defect held. A relaxation stops, often at its first step in the second functional, once it is predicted to gain under 4 meV more in the first or 8 meV in the second, and that gain is counted. One that runs out of steps may have up to 50 meV left. The size correction (after Kumagai and Oba) uses a static permittivity of 14.4 to 15.3 by axis. Of two sites it is on the one that is lowest at a charge of −1, by 0.04 eV in PBEsol. Its other charges were started only there, and on another site its levels may differ.", "Aligned by the mean electrostatic potential, HSE06's valence-band top lies 0.15 eV below r²SCAN+rVV10's, and its conduction-band bottom 0.11 eV above r²SCAN+rVV10's, whose gap is 1.11 eV with the supercell's settings. These values leave out spin–orbit coupling, which narrows the ground state's gap by 0.37 eV. Unless it is said below, a deep level stays put while those edges move, so its depth changes by that edge's shift.", "The level (0/−1) is shallow: no deeper state of its hole was found by a search that began in PBEsol, and a hydrogen-like model with a calculated band mass of 0.69 free-electron masses binds it by roughly 0.042 eV.", "At a charge of −1, it has 5 Bi at 3.55 to 3.77 Å, 4 Ca at 3.79 to 4.06 Å and 1 Ba at 4.17 Å, where Ba had 5 Bi at 3.51 to 3.69 Å, 4 Ca at 3.86 to 4.14 Å and 1 Ba at 4.32 Å.", "These energies put the crystal 1 meV per atom above its competing phases of other formulas, which is within the functional's error, so it is taken as level with them, which narrows the chemical potentials' range or fixes them."]}, "run_times": {"this_property": ["Our DFT code, r²SCAN single point, 2 runs (10 atoms): 14 s (24 k-points) and 33 s (120 k-points) on 4 vCPUs (AMD EPYC).", "Our DFT code, r²SCAN single point with band energies, 2 runs (10 atoms, 24 k-points): 16 s (bands at 8 k-points) and 36 s (bands at 49 k-points) on 4 vCPUs (AMD EPYC).", "Our DFT code, HSE06 single point with band energies (10 atoms, 48 k-points, bands at 1 k-point): 1.8 min on 32 vCPUs (AMD EPYC).", "Our DFT code, r²SCAN single point with band energies (10 atoms, 48 k-points, bands at 4 k-points): 19 s on 4 vCPUs (AMD EPYC).", "Our DFT code, r²SCAN DFPT Γ-point phonons, permittivity and Born charges with their ground state (10 atoms, 48 k-points, 324-point k-mesh for the density and further k-points of its own for the field's response): 2.6 min on 16 vCPUs (AMD EPYC).", "pydefect, finite-size charge corrections, 11 runs: 2 to 3 s each on 4 vCPUs (AMD EPYC), summing to 24 s.", "Its runs, timed or not, include those on the perfect crystal, and any on an element, but not those behind its hull of competing phases."]}}